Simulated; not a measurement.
{"formula": "CaNiO3", "space_group": "P6_3mc", "property": "second-order optical susceptibility", "method": {"name": "r²SCAN perturbation theory to third order, for the electrons at low frequency with the ions held, on the structure from r²SCAN+U (U = 2.4 eV on Ni)", "program": "The DFT code, with our own scripts for the figures over directions", "known_error": "In our tests on 17 crystals with gaps over 1.5 eV in r²SCAN, a main entry was typically 15% from the one measured with infrared light and at worst 3 times it, in NaNO₂, and small entries were far rougher."}, "notes": ["The response has local fields but no excitons, and keeps r²SCAN's own gap, which is about 1.7 eV on its k-mesh, though a mesh can miss the band edges.", "d is half of χ⁽²⁾, in Voigt's notation with x along a and z along c. Symmetry, and Kleinman's at low frequency, gives the entries that aren't listed, and all change sign in the inverted crystal.", "A powder's d is Kurtz and Perry's root mean square over orientations, which ignores phase matching. The largest d is a size, without its sign.", "The remaining notes are on the crystal's structure and ground state.", "In a compound of low-spin Fe, Co or Ni without moments, the gap in r²SCAN+U can be too wide as well as too narrow."], "caution": "The crystal's structure or ground state is in some doubt; see the notes after the results.", "values": {"powder_d_pm_per_V": 6.2, "largest_d_with_pump_and_harmonic_polarised_alike_pm_per_V": 14.7, "light_polarised_for_that_d": "along c", "d_pm_per_V": {"d33": -14.7, "d31": 0.19}, "refractive_indices_for_light_polarised": {"across c": 2.194, "along c": 2.868}, "miller_ratio_pm_per_V": 0.051}, "structure": {"cell": {"a": 5.205, "c": 4.783}, "sites": [["Ca", "2b", "1/3", "2/3", 0], ["Ni", "2a", 0, 0, 0.1343], ["O", "6c", 0.1569, 0.8431, 0.3804]], "relaxed_in": "r²SCAN+U (U = 2.4 eV on Ni)", "starting_structure": "a calculated one from the Materials Project"}, "ground_state": {"method": "r²SCAN+U", "program": "dft", "energy_above_hull_meV_per_atom": 66, "magnetic_order": "none"}, "notes_on_the_results": {"notes": ["Miller's ratio is the powder's d over the cube of the mean linear susceptibility. The run bounds its own numerical error at 0.03 pm/V in an entry of d.", "A vibration at Γ is imaginary, at 156i cm⁻¹, so in r²SCAN+U the crystal would distort, unless zero-point motion or heat holds it. The values are for the structure as it stands.", "The third order and the refractive indices are calculated without the U, so their gap is usually narrower than the ground state's, and the electrons' response may be too large. With the U the electrons' mean linear susceptibility is 4.83, against 4.95 without it, which by Miller's rule would multiply χ⁽²⁾ by about 0.93. The tests that give the known error had no crystal that needs a U.", "The remaining notes are on the crystal's structure and ground state.", "The crystal's relaxation moved far from the starting structure.", "Another structure of this formula, one from our own calculations in space group P6_322, lies 55 meV per atom below the crystal."]}, "run_times": {"this_property": ["r²SCAN DFPT Raman tensors and χ⁽²⁾ with their ground state (10 atoms, 5×5×5 k-mesh, further k-points of its own for the field's response): 38 s on 16 vCPUs (AMD EPYC)."]}}